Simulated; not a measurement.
{"subject": "SnO₂ with W on 4.17% of the Sn sites (1.1×10²¹ cm⁻³)", "series": ["Dopants on 4.17% of the Sn sites of SnO₂ (1.1×10²¹ cm⁻³)", "W on Sn in SnO₂"], "host": {"name": "SnO₂", "space_group": "P4_2/mnm", "conventional_vectors_ang": {"a": [4.759, 0.0, 0.0], "b": [0.0, 4.759, 0.0], "c": [0.0, 0.0, 3.201]}, "about": "Its lattice was relaxed beforehand in our DFT code, with r²SCAN.", "conduction_edge_at": "Γ", "valence_edge_at": "Γ"}, "cell": {"about": "One neutral dopant in a periodic cell with the undoped lattice, so the dopants form an ordered array, all of them substitutional, with no pairs, clusters or compensating defects. It doesn't show whether so much can be dissolved, or how much of it would be active in a real sample. In particular, one neutral dopant can't form a negative DX centre by taking another's electron.", "formula": "Sn23O48W", "nearest_dopants_apart_ang": 9.5, "vectors_ang": [[0.0, 9.519, 0.0], [-9.519, 0.0, 0.0], [4.759, 4.759, 9.603]]}, "structure": {"method": "r²SCAN in VASP 6.6.1 (our patched build), on a k-mesh of 3×3×3, through Γ, with our own optimiser. PBEsol first relaxed 6 starts with no symmetry in a cell of 72 atoms: the dopant on its site, with its neighbours moved out or in, with a bond broken in either of two ways, and shaken. r²SCAN then relaxed the lowest few there, each with the symmetry that it nearly had, and the best once more with no symmetry and a bond stretched. That search was repeated in a cell of 48 atoms, where free electrons cost more, and its best form, if new, was tried too. A form with less symmetry is taken only if it's lower by about 0.03 eV. In r²SCAN, a dopant whose valence differs from the replaced atom's began with a moment, and unless one is given lost it, or was lower without it. A hybrid's own relaxation, which wasn't run, might trap a carrier that this leaves free. On a k-mesh of 4×4×4, shifted off Γ, the best form's forces were large, so it was relaxed again there.", "known_error": "The search can miss a lower form for a dopant with two or more spare electrons. ", "site": "Sn site, beside 6 O", "point_group": "mmm", "keeps_the_site's_symmetry": true, "dopant's_move_ang": 0.0, "bonds_ang": ["O 1.965", "O 1.965", "O 2.005", "O 2.005", "O 2.005", "O 2.005"], "moment_bohr_magnetons": 1.25, "the_replaced_atom's_bonds_ang": ["O 2.058", "O 2.058", "O 2.067", "O 2.067", "O 2.067", "O 2.067"], "atoms_near_the_dopant_ang": ["W 0.000 0.000 0.000", "O 1.389 1.389 0.000", "O -1.389 -1.389 0.000", "O -0.899 0.899 1.551", "O -0.899 0.899 -1.551", "O 0.899 -0.899 1.551", "O 0.899 -0.899 -1.551", "Sn 0.000 0.000 -3.218", "Sn 0.000 0.000 3.218", "O -3.304 1.452 0.000", "O -1.452 3.304 0.000", "O 1.452 -3.304 0.000", "O 3.304 -1.452 0.000", "Sn -2.379 2.379 1.595", "Sn -2.379 2.379 -1.595", "Sn 2.379 -2.379 1.595", "Sn 2.379 -2.379 -1.595", "Sn 2.381 2.381 1.610", "Sn 2.381 2.381 -1.610", "Sn -2.381 -2.381 1.610", "Sn -2.381 -2.381 -1.610", "O 1.450 1.450 -3.196", "O -1.450 -1.450 3.196", "O -1.450 -1.450 -3.196", "O 1.450 1.450 3.196"]}, "lattice_strain": {"method": "r²SCAN in VASP 6.6.1 (our patched build): the doped cell's stress, less the undoped cell's and corrected for the plane waves' cutoff and the forces left on its atoms, over the host's stiffness. This is the strain that would free the cell, to first order, averaged over the dopant's orientations. It includes the free carriers' own effect. The bands below are at the undoped lattice, and the gap's further change is the undoped host's under this strain, in r²SCAN.", "known_error": "Against measured lattices, for 17 dopants in Si, Ge, diamond, GaAs, GaSb and two oxides, the median error in the strain over the dopants' density was 0.25 Å³, or 9%, with every sign right, which passed our check. In those oxides, Nb's in SrTiO₃ was 1% too large, and Sn's in In₂O₃ 37% too small. It has no layered host. ", "mean_linear_strain_percent": 0.119, "by_axis_percent": {"across c": 0.02, "along c": 0.318}, "linear_strain_over_the_dopants'_density_ang3": 1.04, "gap's_further_change_eV": -0.05}, "bands": {"method": "Each method is a self-consistent run in VASP 6.6.1 (our patched build) on the structure above, with a Gaussian smearing of 0.08 eV and no spin–orbit coupling. Our own script unfolds its orbitals by projecting them on the host's Bloch states. A doped cell's band edge is where most of the weight of the host's edge state has gone, so the dopant's own states may lie in the gap beyond it. Where the dopant splits degenerate states, an edge or valley is the mean of those that fold onto one k-point of the cell. Changes are from the same cell with no dopant, and an edge's own shift is against the mean potential at the cores of the host's atoms beyond the dopant's neighbours. A share on an atom is that of the weight within all the atoms' spheres. Carriers count as free where over half of their orbital (or 35%, if that gives a whole number of them) lies on the host's few states nearest the edge, or nearly all on its nearest dozen, and the edge itself holds some. Two filled orbitals that share one such state evenly count as one. The plane waves reach 430 eV, with the PAW files O_GW, Sn_d and W_sv. The undoped host's Fermi surface for that many carriers comes from fine k-meshes of its primitive cell, in the same method, at 0 K, and gives the rigid bands' values. The unfolded band's shift and slope at one pair of k-points then give the values with the dopant, and those with the same carriers in a uniform background in its place. Those points lie away from the array's Bragg planes, on HSE06's surface for the nearest of 0.5, 1, 2 or 3 carriers in the cell. An ordered array also slows an orbital just by mixing in the host's states that it folds nearby, as a random alloy wouldn't. So the slope is divided by that which the same mixture of up to 14 of the nearest would have in the rigid bands. The Fermi level and the edges keep the array's repulsion between those states, except among nearly level ones, whose mean is taken. The optical mass is ne²/ε₀ωp², with ωp unscreened, so a measured plasma edge lies lower by about √ε∞. It has no enhancement by phonons. None of these functionals has the carriers' dynamical screening, which narrows a real doped crystal's gap, and only the hybrid has part of their exchange. The absorption edge is the lowest vertical transition that the carriers don't block, whether or not it's allowed, with no excitons or band tails. The band that holds no carriers is taken to shift as its edge does. The array folds host states near the conduction edge onto each other, and the dopant's self-consistent potential mixes them. The scattering potential is the root-mean-square matrix element between those that first become nearly level, about 1.50 eV from the edge and 0.65 Å⁻¹ apart, times the cell's volume. Where a second band is nearly level at the same wavevector, the mean includes the element with it too, which may be zero by symmetry. In the Born approximation the rate of scattering between them goes as its square. It isn't a mobility, and says nothing of scattering between other states. It's left out where the dopant mixes them strongly with further levels. Levels are from the doped cell's valence edge, and their ranges are over the k-points that were run. The dopant's own are the states with over a quarter of their weight on it, within the energies that were looked at.", "known_error": "The masses missed our check against measured plasma energies: for 10 pairs of host and dopant, HSE06's median error was 32%, and the meta-GGAs' 19 to 34%. In HSE06, Mo in In₂O₃ got no mass, and counts as a miss. P in Ge was within 1%, Sn in In₂O₃ about 10% too light, C in GaAs 45% too heavy, and Nb in SrTiO₃ 65% too light. Two labs' masses for Al in ZnO themselves differ by a factor of 1.8. The rise of the absorption edge, or of the Fermi level over the valence edge, missed our check: for 10 donors in oxides and GaN, HSE06's was always above the measured one, by a median of 0.24 eV, or 82%, and the meta-GGAs' by 0.23 to 0.29 eV. It had the right order in 39 of the 41 pairs of one lab's samples that differ by over 0.05 eV. The gap's narrowing by carriers missed our check: for Si in β-Ga₂O₃ and Zn in GaAs, HSE06 gave only about 12% of that inferred from measurements, and the meta-GGAs about 5%. Which of a dopant's carriers are bound, and its own levels, weren't checked against measurements, and one dopant in a cell can't be a mixture of charge states. Mo on 6.25% of In₂O₃'s In sites has no free electrons here in HSE06, though measured Mo-doped films have 2 to 5×10²⁰ cm⁻³. In our tests on F in ZnO and Al in Si, a cutoff of 620 eV with finer grids moved the meta-GGAs' change of gap, Fermi level and mass by at most 1%. For Al in 54 atoms of Si, a finer k-mesh moved HSE06's by 3%, 1% and under 1%. The array's shape matters. For 147 dopants in two shapes of cell, scaled to one concentration, r²SCAN's change of gap differed by a median of 0.012 eV (28% of it), and for one in ten by over 0.04 eV, or more than its own size. Between two shapes of cell, for 120 donors and acceptors in r²SCAN, the dopant's effect on the Fermi level differed by a median of 0.006 eV (2% of its depth), and for one in ten by over 0.04 eV (9%). Its effect on the mass differed by under 4% of the mass for nine in ten. ", "HSE06, a screened hybrid": {"k_mesh": "2×2×2, shifted off Γ", "spin": "It was started with a moment, and the array's moments are all parallel. An edge's level is the two spins' mean.", "outcome": "States that aren't host-like lie at the Fermi level and pin it, so each dopant gives about 0.69 free electrons to the host's conduction band, or 7.9×10²⁰ cm⁻³. That is our estimate of what the band holds once it has one Fermi level with those states, whose own levels are held fixed. The run's coarse k-mesh counts 0.50. It's more sensitive still to the dopant's bonds, which are r²SCAN's in every method. ", "moment_bohr_magnetons": {"in_the_dopant's_sphere": 1.16, "in_its_neighbours'": -0.05}, "undoped_gap_eV": 2.828, "gap_change_eV": 0.054, "conduction_edge": {"shift_eV": 0.042, "weight_kept_percent": 95, "on_the_dopant_percent": 1.6, "minority_spin_over_majority_eV": 0.001}, "valence_edge": {"shift_eV": -0.012, "weight_kept_percent": 100, "on_the_dopant_percent": 0.0, "minority_spin_over_majority_eV": 0.0}, "free_electrons": {"with_the_dopant": {"fermi_level_above_the_conduction_edge_eV": 1.051, "fermi_level_above_the_valence_edge_eV": 3.933, "absorption_edge's_rise_eV": 1.26, "optical_mass_in_electron_masses": 0.36, "unscreened_plasma_energy_eV": 1.74}, "undoped_with_rigid_bands": {"fermi_level_above_the_conduction_edge_eV": 1.08, "absorption_edge's_rise_eV": 1.236, "optical_mass_in_electron_masses": 0.354, "optical_mass_by_axis": {"across c": 0.381, "along c": 0.31}, "unscreened_plasma_energy_eV": 1.76, "states_at_the_fermi_level_per_eV_cm3": 1.4e+21}}, "conduction_band_at_the_level_that_0.5_electrons_for_each_dopant_would_reach": {"slope_over_the_undoped_band's": 0.98, "with_only_the_seven_nearest_put_down_to_the_array": 0.98, "with_the_array's_own_slowing": 0.96, "weight_kept_percent": 97, "on_the_dopant_percent": 0.5, "mostly_in_its_shell": "s", "on_the_replaced_atom_when_undoped_percent": 2.4}, "scattering_potential_for_electrons_eV_ang3": 64.0, "impurity_bands_in_the_gap": [{"spin": "majority", "mean_eV": 2.16, "range_eV": [2.15, 2.17], "filled_percent": 100, "on_the_dopant_percent": 72, "on_its_neighbours_percent": 8, "can_hold_electrons": 1}], "dopant's_own_levels": [{"shell": "d", "lies": "in the gap", "spin": "majority", "mean_eV": 2.16, "range_eV": [2.16, 2.16], "filled_percent": 100, "on_the_dopant_percent": 72}, {"shell": "d", "lies": "in the conduction band", "spin": "majority", "mean_eV": 3.94, "range_eV": [3.9, 3.95], "filled_percent": 62, "on_the_dopant_percent": 68}, {"shell": "d", "lies": "in the conduction band", "spin": "majority", "mean_eV": 5.06, "range_eV": [5.04, 5.1], "filled_percent": 0, "on_the_dopant_percent": 70}, {"shell": "d", "lies": "in the conduction band", "spin": "minority", "mean_eV": 5.08, "range_eV": [5.05, 5.1], "filled_percent": 0, "on_the_dopant_percent": 56}, {"shell": "d", "lies": "in the conduction band", "spin": "minority", "mean_eV": 5.69, "range_eV": [5.55, 5.75], "filled_percent": 0, "on_the_dopant_percent": 69}], "energies_looked_at_eV": [-1.2, 6.4]}, "r²SCAN, a meta-GGA": {"k_mesh": "4×4×4, shifted off Γ", "spin": "It was started with a moment, and the array's moments are all parallel. An edge's level is the two spins' mean.", "outcome": "States that aren't host-like lie at the Fermi level and pin it, so each dopant gives about 0.75 free electrons to the host's conduction band, or 8.6×10²⁰ cm⁻³. That is our estimate of what the band holds once it has one Fermi level with those states, whose own levels are held fixed. The run's coarse k-mesh counts 0.75. It's more sensitive still to the dopant's bonds, which are r²SCAN's in every method. ", "moment_bohr_magnetons": {"cell": 1.25, "in_the_dopant's_sphere": 0.95, "in_its_neighbours'": -0.04}, "undoped_gap_eV": 1.787, "gap_change_eV": 0.138, "conduction_edge": {"shift_eV": 0.094, "weight_kept_percent": 82, "on_the_dopant_percent": 6.1, "split_in_the_majority_spin_between": [{"shift_eV": -0.173, "weight_percent": 15}, {"shift_eV": 0.108, "weight_percent": 81}], "minority_spin_over_majority_eV": -0.028}, "valence_edge": {"shift_eV": -0.043, "weight_kept_percent": 99, "on_the_dopant_percent": 0.0, "minority_spin_over_majority_eV": 0.0}, "free_electrons": {"with_the_dopant": {"fermi_level_above_the_conduction_edge_eV": 1.115, "fermi_level_above_the_valence_edge_eV": 3.04, "absorption_edge's_rise_eV": 1.413}, "undoped_with_rigid_bands": {"fermi_level_above_the_conduction_edge_eV": 1.115, "absorption_edge's_rise_eV": 1.277, "optical_mass_in_electron_masses": 0.377, "optical_mass_by_axis": {"across c": 0.404, "along c": 0.332}, "unscreened_plasma_energy_eV": 1.78, "states_at_the_fermi_level_per_eV_cm3": 1.5e+21}, "rigid_bands'_change_with_spin_orbit_coupling": {"fermi_level's_depth_eV": -0.001, "optical_mass_percent": 0}}, "scattering_potential_for_electrons_eV_ang3": 48.0, "impurity_bands_in_the_gap": [{"spin": "majority", "mean_eV": 1.69, "range_eV": [1.66, 1.7], "filled_percent": 100, "on_the_dopant_percent": 71, "on_its_neighbours_percent": 8, "can_hold_electrons": 1}], "dopant's_own_levels": [{"shell": "d", "lies": "in the gap", "spin": "majority", "mean_eV": 1.69, "range_eV": [1.68, 1.7], "filled_percent": 100, "on_the_dopant_percent": 71}, {"shell": "d", "lies": "in the conduction band", "spin": "majority", "mean_eV": 3.04, "range_eV": [3.0, 3.08], "filled_percent": 33, "on_the_dopant_percent": 65}, {"shell": "d", "lies": "in the conduction band", "spin": "majority", "mean_eV": 3.09, "range_eV": [3.06, 3.12], "filled_percent": 10, "on_the_dopant_percent": 69}, {"shell": "d", "lies": "in the conduction band", "spin": "majority", "mean_eV": 3.48, "range_eV": [3.46, 3.51], "filled_percent": 0, "on_the_dopant_percent": 72}, {"shell": "d", "lies": "in the conduction band", "spin": "minority", "mean_eV": 3.83, "range_eV": [3.48, 4.05], "filled_percent": 0, "on_the_dopant_percent": 65}], "energies_looked_at_eV": [-1.2, 5.4], "notes": ["We couldn't follow the unfolded band at the sampled k-points, where the dopant mixes strongly with it or another band crosses it, so it's given no mass, and its Fermi level takes the host's band as rigid beyond the edge."]}, "TASK, a meta-GGA made for band gaps": {"k_mesh": "4×4×4, shifted off Γ", "spin": "It was started with a moment, and the array's moments are all parallel. An edge's level is the two spins' mean.", "outcome": "States that aren't host-like lie at the Fermi level and pin it, so each dopant gives about 0.43 free electrons to the host's conduction band, or 4.9×10²⁰ cm⁻³. That is our estimate of what the band holds once it has one Fermi level with those states, whose own levels are held fixed. The run's coarse k-mesh counts 0.53. It's more sensitive still to the dopant's bonds, which are r²SCAN's in every method. ", "moment_bohr_magnetons": {"cell": 1.52, "in_the_dopant's_sphere": 1.27, "in_its_neighbours'": -0.16}, "undoped_gap_eV": 2.653, "gap_change_eV": 0.112, "conduction_edge": {"shift_eV": 0.09, "weight_kept_percent": 94, "on_the_dopant_percent": 1.6, "minority_spin_over_majority_eV": 0.019}, "valence_edge": {"shift_eV": -0.022, "weight_kept_percent": 100, "on_the_dopant_percent": 0.0, "minority_spin_over_majority_eV": -0.006}, "free_electrons": {"with_the_dopant": {"fermi_level_above_the_conduction_edge_eV": 0.723, "fermi_level_above_the_valence_edge_eV": 3.488, "absorption_edge's_rise_eV": 0.95, "optical_mass_in_electron_masses": 0.361, "unscreened_plasma_energy_eV": 1.37}, "undoped_with_rigid_bands": {"fermi_level_above_the_conduction_edge_eV": 0.759, "absorption_edge's_rise_eV": 0.874, "optical_mass_in_electron_masses": 0.349, "optical_mass_by_axis": {"across c": 0.373, "along c": 0.308}, "unscreened_plasma_energy_eV": 1.4, "states_at_the_fermi_level_per_eV_cm3": 1.1e+21}}, "conduction_band_at_the_level_that_0.5_electrons_for_each_dopant_would_reach": {"slope_over_the_undoped_band's": 0.97, "with_only_the_seven_nearest_put_down_to_the_array": 0.96, "with_the_array's_own_slowing": 0.95, "weight_kept_percent": 97, "on_the_dopant_percent": 0.5, "mostly_in_its_shell": "s", "on_the_replaced_atom_when_undoped_percent": 2.4}, "scattering_potential_for_electrons_eV_ang3": 61.0, "impurity_bands_in_the_gap": [{"spin": "majority", "mean_eV": 2.17, "range_eV": [2.16, 2.17], "filled_percent": 100, "on_the_dopant_percent": 72, "on_its_neighbours_percent": 8, "can_hold_electrons": 1}], "dopant's_own_levels": [{"shell": "d", "lies": "in the gap", "spin": "majority", "mean_eV": 2.17, "range_eV": [2.16, 2.17], "filled_percent": 100, "on_the_dopant_percent": 72}, {"shell": "d", "lies": "in the conduction band", "spin": "majority", "mean_eV": 3.48, "range_eV": [3.43, 3.53], "filled_percent": 49, "on_the_dopant_percent": 66}, {"shell": "d", "lies": "in the conduction band", "spin": "majority", "mean_eV": 4.06, "range_eV": [4.04, 4.08], "filled_percent": 0, "on_the_dopant_percent": 71}, {"shell": "d", "lies": "in the conduction band", "spin": "majority", "mean_eV": 4.06, "range_eV": [4.04, 4.12], "filled_percent": 0, "on_the_dopant_percent": 72}, {"shell": "d", "lies": "in the conduction band", "spin": "minority", "mean_eV": 5.15, "range_eV": [4.62, 5.55], "filled_percent": 0, "on_the_dopant_percent": 59}], "energies_looked_at_eV": [-1.2, 6.3]}, "LAK, a meta-GGA made for gaps and bonding": {"k_mesh": "4×4×4, shifted off Γ", "spin": "It was started with a moment, and the array's moments are all parallel. An edge's level is the two spins' mean.", "outcome": "States that aren't host-like lie at the Fermi level and pin it, so each dopant gives about 0.55 free electrons to the host's conduction band, or 6.3×10²⁰ cm⁻³. That is our estimate of what the band holds once it has one Fermi level with those states, whose own levels are held fixed. The run's coarse k-mesh counts 0.71. It's more sensitive still to the dopant's bonds, which are r²SCAN's in every method. ", "moment_bohr_magnetons": {"cell": 1.3, "in_the_dopant's_sphere": 1.03, "in_its_neighbours'": -0.04}, "undoped_gap_eV": 2.197, "gap_change_eV": 0.118, "conduction_edge": {"shift_eV": 0.082, "weight_kept_percent": 95, "on_the_dopant_percent": 1.7, "minority_spin_over_majority_eV": -0.004}, "valence_edge": {"shift_eV": -0.037, "weight_kept_percent": 99, "on_the_dopant_percent": 0.0, "minority_spin_over_majority_eV": 0.0}, "free_electrons": {"with_the_dopant": {"fermi_level_above_the_conduction_edge_eV": 0.865, "fermi_level_above_the_valence_edge_eV": 3.18, "absorption_edge's_rise_eV": 1.118, "optical_mass_in_electron_masses": 0.369, "unscreened_plasma_energy_eV": 1.54}, "undoped_with_rigid_bands": {"fermi_level_above_the_conduction_edge_eV": 0.908, "absorption_edge's_rise_eV": 1.044, "optical_mass_in_electron_masses": 0.356, "optical_mass_by_axis": {"across c": 0.382, "along c": 0.314}, "unscreened_plasma_energy_eV": 1.56, "states_at_the_fermi_level_per_eV_cm3": 1.3e+21}}, "conduction_band_at_the_level_that_0.5_electrons_for_each_dopant_would_reach": {"slope_over_the_undoped_band's": 0.97, "with_only_the_seven_nearest_put_down_to_the_array": 0.96, "with_the_array's_own_slowing": 0.95, "weight_kept_percent": 97, "on_the_dopant_percent": 0.7, "mostly_in_its_shell": "s", "on_the_replaced_atom_when_undoped_percent": 2.4}, "scattering_potential_for_electrons_eV_ang3": 53.0, "impurity_bands_in_the_gap": [{"spin": "majority", "mean_eV": 1.67, "range_eV": [1.67, 1.68], "filled_percent": 100, "on_the_dopant_percent": 72, "on_its_neighbours_percent": 9, "can_hold_electrons": 1}], "dopant's_own_levels": [{"shell": "d", "lies": "in the gap", "spin": "majority", "mean_eV": 1.67, "range_eV": [1.67, 1.68], "filled_percent": 100, "on_the_dopant_percent": 72}, {"shell": "d", "lies": "in the conduction band", "spin": "majority", "mean_eV": 3.19, "range_eV": [3.14, 3.23], "filled_percent": 29, "on_the_dopant_percent": 69}, {"shell": "d", "lies": "in the conduction band", "spin": "majority", "mean_eV": 3.73, "range_eV": [3.71, 3.79], "filled_percent": 0, "on_the_dopant_percent": 72}, {"shell": "d", "lies": "in the conduction band", "spin": "minority", "mean_eV": 4.33, "range_eV": [4.04, 4.73], "filled_percent": 0, "on_the_dopant_percent": 66}], "energies_looked_at_eV": [-1.2, 5.8]}}, "run_times": ["PBEsol relaxation of a doped cell in VASP, 6 runs (72 atoms): 305 to 643 s each on 16 vCPUs (AMD EPYC, Intel Xeon).", "r²SCAN relaxation of a doped cell in VASP, 10 runs (48 to 72 atoms): 775 to 4,592 s each on 32 vCPUs (AMD EPYC, Intel Xeon).", "PBEsol relaxation of a doped cell in VASP, 6 runs (48 atoms): 362 to 639 s each on 8 vCPUs (AMD EPYC).", "r²SCAN stress of the doped cell in VASP, 2 runs (72 atoms): 2,127 to 2,850 s each on 32 vCPUs (AMD EPYC).", "r²SCAN stress of the undoped cell in VASP (72 atoms): 1,057 s on 32 vCPUs (AMD EPYC).", "r²SCAN bands of the doped cell in VASP (72 atoms): 4,719 s on 32 vCPUs (AMD EPYC).", "r²SCAN bands of the undoped cell in VASP (72 atoms): 1,164 s on 32 vCPUs (AMD EPYC).", "r²SCAN bands of the undoped cell with carriers in a uniform background in VASP (72 atoms): 781 s on 32 vCPUs (AMD EPYC).", "TASK bands of the doped cell in VASP (72 atoms): 1,700 s on 32 vCPUs (AMD EPYC).", "TASK bands of the undoped cell in VASP (72 atoms): 749 s on 32 vCPUs (AMD EPYC).", "LAK bands of the doped cell in VASP (72 atoms): 1,257 s on 32 vCPUs (AMD EPYC).", "LAK bands of the undoped cell in VASP (72 atoms): 565 s on 32 vCPUs (AMD EPYC).", "HSE06 bands of the doped cell in VASP (72 atoms): 14,538 s on 32 vCPUs (AMD EPYC).", "HSE06 bands of the undoped cell in VASP (72 atoms): 7,745 s on 32 vCPUs (AMD EPYC)."]}